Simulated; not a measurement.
{"formula": "La2AgSn", "space_group": "P2_1/m", "property": "relaxed structure and formation energy", "method": {"name": "r²SCAN", "program": "dft", "known_error": "On alloys and other crystals with few anions or none in our tests, it missed measured formation enthalpies by 0.05 eV per atom and volumes by 1.5% on average. Its competing phases and elements may have used any of our builds. Put on one zero, their energies agreed within 0.13 meV per atom in nine of ten, but about one magnetic run in fifty ended in another state."}, "notes": ["A learned potential took the relaxation's first steps, and DFT finished it. No distortion of lower symmetry was looked for, except any that an order of spins or orbitals brings, so the crystal may be unstable against one.", "The values with spin–orbit coupling rest on a further run, with no atom moved and the spins started along c. All the others leave it out.", "The hull is built from a list of measured and predicted phases of these elements, in the same method. Most of those were relaxed by a learned potential and then loosely by DFT, which in a few left the potential's cell as it was.", "In our tests the cohesive energies of 22 transition metals missed by 0.4 eV per atom on average, and a compound carries its elements' errors in proportion.", "The states at the Fermi level are averaged over about 0.1 eV.", "A label such as La1 counts that element's sites, in the structure's order.", "The formation energy is relative to double hcp La, fcc Ag and grey Sn.", "r²SCAN puts grey tin, the reference for Sn, about 0.1 eV per atom too far below white tin, the metal (against the real difference in Mehl et al., arXiv:2010.07168). So a metal's formation energy can be about 0.1 eV too high for each Sn atom, as our fit to measured intermetallics also finds, with a wide scatter. That changes its energy above the hull only where elemental Sn is a competing phase.", "r²SCAN can give a metal moments that are too large, or that the real one lacks, and can choose the wrong order."], "structure": {"cell": {"a": 6.561, "b": 4.683, "c": 8.55, "beta": 109.56}, "sites": [["La", "2e", 0.2045, 0.25, 0.4117], ["La", "2e", 0.2114, 0.25, 0.9396], ["Ag", "2e", 0.6362, 0.25, 0.7828], ["Sn", "2e", 0.6604, 0.25, 0.2935]], "relaxed_in": "r²SCAN", "before_relaxation": {"source": "a calculated one from the Alexandria database", "space_group": "P2_1/m", "cell": {"a": 6.529, "b": 4.732, "c": 8.512, "beta": 110.4}, "sites": [["La", "2e", 0.2106, 0.25, 0.4127], ["La", "2e", 0.2116, 0.25, 0.9378], ["Ag", "2e", 0.6377, 0.25, 0.7856], ["Sn", "2e", 0.6691, 0.25, 0.2939]]}}, "values": {"formation_energy_eV_per_atom": -0.613, "energy_above_hull_meV_per_atom": 49, "cohesive_energy_eV_per_atom": 4.11, "band_gap_eV": 0.0, "states_at_fermi_level_per_eV_per_atom": 0.48, "unenhanced_sommerfeld_coefficient_mJ_per_K2_per_mol_of_atoms": 1.14, "density_g_per_cm3": 6.77, "volume_Å3_per_atom": 30.95, "magnetic_order": "ferromagnetic", "kind_of_order_is_decided_in_this_method": true, "net_moment_μB_per_formula_unit": 0.97, "formation_energy_with_spin_orbit_eV_per_atom": -0.617, "band_gap_with_spin_orbit_eV": 0.0, "states_at_fermi_level_with_spin_orbit_per_eV_per_atom": 0.49, "dimensions_of_bonding": 3, "is_polar": false, "nearest_neighbours_Å": {"Ag–Sn": 2.97, "La–Ag": 3.24}, "neighbours": {"La1": "3 Ag (2 at 3.24 and 1 at 3.47 Å), 4 Sn (2 at 3.34, 1 at 3.37 and 1 at 3.46 Å) and 5 La (1 at 4.05, 2 at 4.06 and 2 at 4.20 Å)", "La2": "4 Ag (2 at 3.24, 1 at 3.47 and 1 at 3.56 Å), 3 Sn (2 at 3.36 and 1 at 3.45 Å) and 5 La (2 at 4.02, 1 at 4.05 and 2 at 4.06 Å)", "Ag": "2 Sn at 2.97 Å and 7 La (4 at 3.24, 2 at 3.47 and 1 at 3.56 Å)", "Sn": "2 Ag at 2.97 Å (104° apart) and 7 La at 3.34 to 3.46 Å"}, "lowest_mixture_of_other_formulas": [{"formula": "La4Sn3", "space_group": "I-43d", "share_of_atoms": 0.583, "formation_energy_eV_per_atom": -0.931, "structure_is_by_analogy": true}, {"formula": "LaAg2", "space_group": "Imma", "share_of_atoms": 0.25, "formation_energy_eV_per_atom": -0.3, "structure_is_from": "the Materials Project"}, {"formula": "LaAg", "space_group": "Pnma", "share_of_atoms": 0.167, "formation_energy_eV_per_atom": -0.268, "structure_is_by_analogy": true}], "energy_above_that_mixture_meV_per_atom": 49}, "notes_on_the_results": {"notes": ["Another structure of this formula, one from the Materials Project in space group Fm-3m, lies 7 meV per atom above the crystal."]}, "run_times": {"relaxation_and_ground_state": ["The learned potential PET-MAD, first guess at the structure, which DFT may not use (8 atoms): 9 s on 4 vCPUs (AMD EPYC).", "r²SCAN single point, 2 runs (8 atoms): 22 s (36 k-points, spin-polarised) and 46 s (200 k-points, light settings) on 4 vCPUs (Intel Xeon).", "r²SCAN single point, 33 runs (spin-polarised): from 8 s (8 atoms, 200 k-points, light settings) to 3.3 min (16 atoms, 108 k-points, light settings) on 16 vCPUs, summing to 25 min.", "r²SCAN relaxation, 3 runs (168 k-points, spin-polarised): from 19 s (8 atoms, 6 steps) to 69 s (16 atoms, 5 steps) on 16 vCPUs (AMD EPYC), summing to 2.4 min.", "r²SCAN single point with band energies (8 atoms, 336 k-points, bands at 272 k-points, spin-polarised): 2.2 min on 16 vCPUs (Intel Xeon).", "r²SCAN single point with density of states (8 atoms, 80 k-points, 640-point k-mesh for the density of states, spin-polarised): 12 s on 16 vCPUs (AMD EPYC).", "r²SCAN+SOC single point with density of states (8 atoms, 80 k-points, 640-point k-mesh for the density of states): 62 s on 16 vCPUs (AMD EPYC).", "Together these used 8.2 vCPU-hours."]}}